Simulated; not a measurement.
{"formula": "Ba8IrAg2Au", "space_group": "P2/m", "property": "plasma frequency and Fermi velocity", "method": {"name": "r²SCAN", "program": "The DFT code and BoltzTraP2 26.3.1", "known_error": "In our tests on 28 metals, its plasma frequencies missed the measured ones by 13% in the median and were mostly too high, most of all in the magnets Fe and FeSn, at 1.7 and 2.6 times the measured."}, "notes": ["BoltzTraP2 interpolated the bands from 792 irreducible k-points. The sums over the Fermi surface are at 300 K, without spin–orbit coupling. The plasma frequency is Drude's, unscreened. All electrons are taken to have one mean free path λ, which isn't calculated. Correlations that make electrons heavier are left out."], "structure": {"cell": {"a": 7.706, "b": 9.605, "c": 7.84, "beta": 90.13}, "sites": [["Ba", "2m", 0.2597, 0, 0.2947], ["Ba", "2n", 0.2795, 0.5, 0.3139], ["Ba", "4o", 0.2073, 0.2336, 0.8256], ["Ir", "1a", 0, 0, 0], ["Ag", "2l", 0.5, 0.2425, 0.5], ["Au", "1b", 0, 0.5, 0]], "relaxed_in": "r²SCAN", "starting_structure": "a calculated one from the Alexandria database"}, "values": {"plasma_frequency_eV": 1.93, "rms_fermi_velocity_1e5_m_per_s": 3.23, "resistivity_times_mean_free_path_1e-16_ohm_m2": 45.1, "lowest_plasma_frequency_eV": 1.73, "highest_plasma_frequency_eV": 2.1, "resistivity_times_mean_free_path_along_best_axis_1e-16_ohm_m2": 37.8, "resistivity_times_mean_free_path_along_worst_axis_1e-16_ohm_m2": 58.0}, "ground_state": {"method": "r²SCAN", "program": "dft", "energy_above_hull_meV_per_atom": 25, "magnetic_order": "none"}, "notes_on_the_results": {"notes": ["The plasma frequency is 2.10 eV along [101], 1.93 along [10−1] and 1.73 along b, with a root mean square of 1.93. On their own k-mesh, these sums have 0.66 states per eV and atom at the Fermi level.", "The resistivity times λ is 37.8 × 10⁻¹⁶ Ω m² at 6° from [101], 43.7 at 7° from [10−1] and 58.0 along b, with a harmonic mean of 45.1."]}, "run_times": {"this_property": ["r²SCAN single point with band energies, 7 runs (12 atoms, 72 k-points): from 15 s (bands at 40 k-points) to 63 s (bands at 792 k-points) on 16 vCPUs (AMD EPYC), summing to 4.4 min.", "BoltzTraP2, band interpolation and Boltzmann transport, 4 runs (12 atoms, 7 bands): from 2 s (40 irreducible k-points) to 5 s (792 irreducible k-points) on 4 vCPUs (AMD EPYC), summing to 12 s.", "Together these used 71 vCPU-minutes."]}}